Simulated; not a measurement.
{"material": "amorphous SiO₂/largely crystalline HfO₂ with an oxide layer of 75% Dy and 25% Sr", "family": "dipole layers between amorphous silica and largely crystalline hafnia", "design": {"dopant": "Dy", "codopant": "Sr", "share": 25}, "added_cations_1e14_per_cm2": {"Dy": 5.44, "Sr": 1.81}, "method": "Learned potentials made this structure. NEP89 quenched the two films, and PET-MAD relaxed them, and then, with every mass set to 25 u, melted the middle of the stack at 5000 K, held it at 3200 K for 4.5 ps, cooled it to 1400 K in 9 ps and then to 100 K, and relaxed it. r²SCAN in our DFT code at 500 eV (PAW, Γ point, dipole correction) then relaxed it for up to 12 steps, towards 0.12 eV/Å. Atoms tagged 0 stayed where the potentials put them, and those tagged 2 moved as one body. The undoped stacks' and crystalline oxides' values were calculated beforehand in our DFT code, with the same PAW files. A threshold shift is the vacuum step of a blank, which is the same stack with a layer of HfO₂, less this stack's. The learned potential is poor for open 4f shells, so it melted Y in place of Dy, and only the DFT relaxation tells the two apart. There Dy is trivalent, with its 4f electrons held in the core, so their levels are left out of the gap.", "check_against_measurements": "This method missed its check: for six elements, differences between mean shifts were 0.32 V off, where 0.25 was allowed and predicting no change gives 0.44. That supports a large change's direction, and not its size. The other quantities are unchecked. Measured with Dy alone, in other stacks: about −0.25 V from a 1 nm cap, of which an unknown share reached the interface (Van Elshocht et al., Journal of Vacuum Science and Technology B 27, 209, 2009). Measured with Sr alone, in other stacks: the most negative of five caps of unknown dose (Kirsch et al., Applied Physics Letters, 2008), whose shifts were 0.25 to 0.6 V in size (Sivasubramani et al., VLSI Symposium 2007).", "limits": "There is no silicon channel, gate metal or fixed charge, and the layer was put at the interface by hand. The potentials have no explicit long-range electrostatics. PET-MAD's energies favour large dipoles more than r²SCAN's do, so it probably exaggerates differences between layers. The slab's free faces can set its gap. The melt's height is fixed by an assumed volume for each oxide, which the added thickness mostly repeats.", "note": "This is one small glass. Its step scatters from glass to glass by 0.6 to 1.2 V, depending on the layer, so only the mean of many is a prediction. A state's shares are as our DFT code divides it among the atoms, and another division would give other shares.", "caution": "Some of these results are doubtful; see the notes after them.", "zero_of_the_shifts": "The blank only adds HfO₂ to HfO₂, which should shift nothing, yet its vacuum step lies 0.26 ± 0.05 V from that of the stack with no layer, for an unknown cause. So the zero of these shifts is unsure by about that much, and those from the blank were mostly more negative than the measured ones.", "threshold_shift_of_all_cells_V": {"mean": -0.654, "standard_error": 0.077, "cells": 128, "mean_from_the_stack_with_no_layer": -0.39}, "r2SCAN": {"vacuum_step_hafnia_less_silica_eV": -1.165, "slab_gap_eV": 4.172, "highest_filled_state_shares": {"Si": 0.01, "O": 0.95, "Hf": 0.03, "Dy": 0.01, "Sr": 0.0}, "lowest_empty_state_shares": {"Si": 0.0, "O": 0.43, "Hf": 0.49, "Dy": 0.08, "Sr": 0.0}, "threshold_shift_V": -0.308, "largest_force_left_eV_per_angstrom": 0.12, "dopants": {"Dy": {"effective_coordination_number": 5.42, "oxygen_bond_angstrom": 2.274, "share_of_its_oxygens_on_Si": 0.1, "share_of_its_oxygens_on_Hf": 0.9}, "Sr": {"effective_coordination_number": 5.86, "oxygen_bond_angstrom": 2.559, "share_of_its_oxygens_on_Si": 0.75, "share_of_its_oxygens_on_Hf": 0.42}}, "Si_O_Si_bridges": 44, "oxygens_on_one_Si": 8, "O_O_bonds": 0}, "structure_from_the_learned_potentials": {"cell_angstrom": [10.5, 10.5, 29.0], "elements": "Si Si O O O O O Si O O Si O O O Si O O O Si O O Si Si O O O O Si O O O O Si O Si O Si O Si O O O O O Si O Si Si Si O O Si Si O O O O O O Si O O O O O Si O Si Si O Si O O O O Hf O Hf Hf Hf O O O O O O Hf Hf Hf O O O Hf Hf Hf O O O O O Hf O O O O Hf Hf O O Hf O Hf O O O Hf Hf O O O Hf Hf O O Hf O Hf Hf O Hf O Hf O O O O O O O O O O O O Dy O O O Dy O Sr O Dy O O O Dy Dy O O Sr O Dy", "tags": "0001110101000000110010010001101100011110110111111000000001011011000101102221221221121121121221121121222211112222121212121211112221221111111122221111111111111111111", "positions_angstrom": [[7.484, 8.54, 6.198], [7.099, 0.85, 6.186], [1.597, 6.34, 5.855], [5.776, 0.894, 11.909], [4.7, 3.798, 17.653], [8.358, 0.108, 11.382], [4.735, 9.194, 8.864], [8.217, 6.896, 12.062], [6.748, 2.186, 5.32], [1.625, 2.749, 10.178], [2.865, 2.581, 6.323], [6.34, 3.605, 7.43], [8.898, 7.745, 6.244], [1.711, 3.65, 5.886], [1.023, 4.974, 6.497], [5.766, 0.5, 7.086], [1.904, 7.753, 12.666], [10.471, 3.248, 14.185], [5.43, 6.338, 5.961], [4.28, 2.982, 5.683], [7.426, 2.646, 10.819], [6.027, 9.98, 8.336], [9.657, 0.68, 8.016], [10.04, 2.572, 11.663], [5.428, 6.012, 7.576], [2.886, 7.628, 7.812], [1.308, 4.886, 8.099], [4.134, 4.021, 11.759], [1.125, 6.592, 10.444], [9.919, 5.189, 6.305], [6.659, 0.389, 9.511], [10.364, 0.711, 13.735], [6.574, 5.019, 8.213], [10.076, 2.051, 8.811], [5.82, 3.424, 5.889], [3.939, 3.834, 10.132], [7.066, 1.037, 10.941], [5.701, 4.24, 12.134], [1.436, 8.077, 11.171], [6.456, 7.503, 5.532], [6.998, 7.428, 13.004], [10.199, 4.526, 9.959], [7.07, 8.876, 7.746], [8.314, 7.979, 10.77], [6.965, 4.195, 11.138], [6.449, 4.843, 9.762], [9.679, 2.124, 13.265], [4.148, 1.138, 11.818], [9.148, 9.384, 10.586], [3.097, 2.569, 7.922], [2.08, 8.963, 5.726], [1.762, 10.338, 6.557], [2.645, 7.499, 6.208], [8.332, 1.097, 7.206], [2.472, 10.2, 8.0], [7.482, 9.965, 5.386], [10.321, 6.966, 8.256], [2.557, 8.73, 10.21], [4.007, 6.961, 5.518], [0.501, 5.778, 9.195], [3.741, 1.22, 10.213], [2.395, 1.121, 5.802], [9.418, 9.966, 9.083], [3.73, 2.599, 12.419], [0.201, 0.15, 6.886], [9.241, 6.435, 7.135], [7.943, 5.784, 7.826], [0.027, 2.897, 10.129], [3.154, 8.936, 8.734], [0.128, 9.077, 11.226], [3.104, 2.569, 9.535], [5.884, 4.93, 5.234], [5.688, 4.314, 21.75], [5.69, 7.814, 21.743], [8.215, 0.82, 21.944], [8.344, 9.873, 17.676], [8.212, 7.819, 21.941], [4.431, 0.814, 23.327], [5.856, 0.653, 19.536], [9.681, 4.316, 23.339], [2.961, 7.811, 21.934], [9.838, 4.952, 16.384], [1.784, 4.167, 17.667], [0.441, 0.827, 21.746], [3.414, 0.079, 12.735], [6.802, 0.742, 17.768], [4.433, 4.312, 23.333], [3.752, 10.252, 14.704], [8.678, 6.316, 17.165], [5.721, 2.566, 23.707], [1.77, 5.734, 14.786], [0.437, 4.314, 21.756], [9.681, 7.817, 23.328], [5.471, 5.573, 17.28], [0.837, 4.372, 19.39], [3.282, 2.56, 23.762], [1.727, 5.992, 20.145], [1.995, 2.397, 15.583], [0.473, 9.569, 23.69], [6.63, 2.578, 20.088], [1.85, 9.565, 22.223], [0.439, 7.813, 21.746], [2.965, 0.817, 21.937], [3.282, 9.562, 23.748], [7.293, 4.815, 17.552], [0.486, 1.092, 19.57], [1.014, 4.258, 15.791], [9.75, 5.669, 19.006], [8.532, 6.072, 23.761], [9.685, 0.818, 23.331], [5.692, 0.824, 21.748], [1.845, 2.564, 22.236], [9.649, 6.872, 12.752], [5.721, 9.565, 23.695], [4.169, 1.594, 19.122], [7.097, 6.067, 22.232], [2.84, 9.641, 18.373], [8.213, 4.317, 21.953], [1.923, 8.049, 17.939], [3.283, 6.067, 23.759], [5.892, 7.68, 19.58], [7.1, 9.569, 22.231], [1.935, 2.736, 20.134], [7.131, 6.118, 20.176], [0.668, 0.921, 15.612], [9.884, 2.851, 19.384], [4.43, 7.812, 23.322], [1.845, 6.061, 22.235], [8.534, 9.568, 23.759], [6.576, 7.798, 14.917], [0.472, 6.069, 23.707], [7.097, 2.568, 22.238], [1.59, 9.769, 20.068], [9.473, 10.457, 19.154], [3.81, 10.308, 16.77], [4.584, 9.297, 19.341], [4.675, 6.066, 19.067], [4.641, 8.547, 14.406], [7.035, 9.445, 19.999], [1.49, 0.812, 17.796], [8.533, 2.567, 23.766], [5.721, 6.066, 23.699], [0.473, 2.564, 23.71], [2.962, 4.313, 21.95], [8.088, 4.168, 19.506], [9.324, 0.557, 16.388], [9.37, 8.115, 17.8], [1.758, 9.891, 15.125], [3.636, 2.027, 16.99], [8.117, 2.082, 13.641], [10.39, 8.508, 14.183], [6.604, 7.429, 17.63], [3.47, 6.678, 13.898], [3.248, 5.196, 12.35], [7.208, 9.584, 15.558], [4.924, 1.387, 15.11], [4.335, 3.765, 19.848], [7.064, 1.208, 15.331], [5.219, 6.206, 15.398], [8.37, 7.085, 15.388], [0.655, 5.06, 12.509], [8.036, 5.287, 11.667], [0.419, 7.74, 19.425]]}, "structure_after_r2SCAN": {"cell_angstrom": [10.5, 10.5, 29.0], "elements": "Si Si O O O O O Si O O Si O O O Si O O O Si O O Si Si O O O O Si O O O O Si O Si O Si O Si O O O O O Si O Si Si Si O O Si Si O O O O O O Si O O O O O Si O Si Si O Si O O O O Hf O Hf Hf Hf O O O O O O Hf Hf Hf O O O Hf Hf Hf O O O O O Hf O O O O Hf Hf O O Hf O Hf O O O Hf Hf O O O Hf Hf O O Hf O Hf Hf O Hf O Hf O O O O O O O O O O O O Dy O O O Dy O Sr O Dy O O O Dy Dy O O Sr O Dy", "tags": "0001110101000000110010010001101100011110110111111000000001011011000101102221221221121121121221121121222211112222121212121211112221221111111122221111111111111111111", "positions_angstrom": [[7.484, 8.54, 6.198], [7.099, 0.85, 6.186], [1.597, 6.34, 5.855], [5.82, 0.931, 11.891], [4.999, 3.716, 17.469], [8.363, 0.039, 11.375], [4.735, 9.194, 8.864], [8.313, 6.85, 11.956], [6.748, 2.186, 5.32], [1.672, 2.798, 10.155], [2.865, 2.581, 6.323], [6.34, 3.605, 7.43], [8.898, 7.745, 6.244], [1.711, 3.65, 5.886], [1.023, 4.974, 6.497], [5.766, 0.5, 7.086], [1.937, 7.734, 12.632], [10.642, 3.387, 13.998], [5.43, 6.338, 5.961], [4.28, 2.982, 5.683], [7.51, 2.613, 10.775], [6.027, 9.98, 8.336], [9.657, 0.68, 8.016], [10.108, 2.494, 11.62], [5.428, 6.012, 7.576], [2.886, 7.628, 7.812], [1.308, 4.886, 8.099], [4.234, 4.03, 11.713], [1.173, 6.613, 10.39], [9.919, 5.189, 6.305], [6.681, 0.375, 9.5], [10.574, 0.772, 13.766], [6.574, 5.019, 8.213], [10.076, 2.051, 8.811], [5.82, 3.424, 5.889], [4.022, 3.833, 10.092], [7.111, 1.018, 10.922], [5.8, 4.178, 12.116], [1.456, 8.082, 11.149], [6.456, 7.503, 5.532], [7.1, 7.394, 12.887], [10.229, 4.525, 9.96], [7.07, 8.876, 7.746], [8.382, 7.923, 10.656], [7.051, 4.154, 11.109], [6.492, 4.826, 9.759], [9.858, 2.15, 13.257], [4.191, 1.165, 11.788], [9.17, 9.354, 10.547], [3.097, 2.569, 7.922], [2.08, 8.963, 5.726], [1.762, 10.338, 6.557], [2.645, 7.499, 6.208], [8.332, 1.097, 7.206], [2.472, 10.2, 8.0], [7.482, 9.965, 5.386], [10.321, 6.966, 8.256], [2.575, 8.757, 10.213], [4.007, 6.961, 5.518], [0.502, 5.778, 9.186], [3.781, 1.233, 10.188], [2.395, 1.121, 5.802], [9.43, 9.955, 9.06], [3.761, 2.628, 12.383], [0.201, 0.15, 6.886], [9.241, 6.435, 7.135], [7.943, 5.784, 7.826], [0.07, 2.892, 10.116], [3.154, 8.936, 8.734], [0.152, 9.087, 11.207], [3.147, 2.585, 9.524], [5.884, 4.93, 5.234], [5.926, 4.227, 21.541], [5.928, 7.728, 21.534], [8.454, 0.734, 21.735], [8.509, 9.683, 17.66], [8.451, 7.732, 21.732], [4.67, 0.728, 23.118], [6.054, 0.607, 19.347], [9.919, 4.23, 23.13], [3.2, 7.724, 21.725], [10.151, 4.772, 16.404], [2.138, 3.924, 17.487], [0.679, 0.74, 21.537], [3.469, 0.064, 12.662], [7.017, 0.657, 17.596], [4.671, 4.226, 23.124], [3.898, 10.206, 14.604], [8.939, 6.188, 16.972], [5.959, 2.48, 23.498], [2.006, 5.616, 14.705], [0.675, 4.228, 21.547], [9.92, 7.731, 23.119], [5.694, 5.503, 17.105], [1.073, 4.267, 19.144], [3.52, 2.474, 23.553], [1.985, 5.86, 19.924], [2.119, 2.194, 15.398], [0.711, 9.482, 23.481], [6.875, 2.488, 19.89], [2.088, 9.478, 22.014], [0.677, 7.726, 21.536], [3.204, 0.731, 21.728], [3.521, 9.476, 23.539], [7.526, 4.765, 17.385], [0.672, 0.992, 19.42], [1.255, 4.101, 15.616], [9.983, 5.595, 18.888], [8.77, 5.986, 23.552], [9.923, 0.732, 23.122], [5.93, 0.738, 21.539], [2.084, 2.478, 22.027], [9.757, 6.875, 12.62], [5.959, 9.479, 23.486], [4.389, 1.556, 18.935], [7.336, 5.98, 22.023], [3.081, 9.56, 18.249], [8.451, 4.231, 21.744], [2.211, 7.951, 17.795], [3.521, 5.981, 23.55], [6.106, 7.596, 19.389], [7.338, 9.482, 22.022], [2.151, 2.645, 19.945], [7.357, 6.052, 19.969], [0.883, 0.67, 15.66], [10.104, 2.742, 19.172], [4.668, 7.725, 23.113], [2.083, 5.975, 22.026], [8.772, 9.481, 23.55], [6.741, 7.71, 14.815], [0.71, 5.982, 23.498], [7.335, 2.482, 22.029], [1.843, 9.672, 19.903], [9.762, 10.213, 19.059], [3.989, 10.298, 16.649], [4.823, 9.241, 19.209], [4.887, 5.996, 18.881], [4.848, 8.548, 14.312], [7.304, 9.362, 19.704], [1.703, 0.705, 17.68], [8.772, 2.48, 23.557], [5.959, 5.979, 23.49], [0.711, 2.478, 23.5], [3.2, 4.227, 21.741], [8.32, 4.092, 19.322], [9.518, 0.371, 16.373], [9.631, 7.988, 17.567], [1.925, 9.658, 15.05], [3.812, 2.024, 16.821], [8.312, 2.078, 13.68], [10.356, 8.554, 14.072], [6.811, 7.392, 17.434], [3.584, 6.725, 13.815], [3.403, 5.269, 12.25], [7.494, 9.453, 15.4], [5.114, 1.308, 14.987], [4.522, 3.726, 19.649], [7.26, 1.086, 15.306], [5.346, 6.154, 15.257], [8.519, 6.863, 15.195], [0.822, 5.105, 12.416], [8.131, 5.239, 11.617], [0.66, 7.636, 19.232]]}, "notes_on_the_results": {"known_limit": "Where our DFT code holds a lanthanide's 4f shell in the core, it uses pslibrary's PAW files with an added f projector. That projector was set by agreement with VASP, so a repeat in VASP isn't wholly independent. "}, "run_times": ["melt and quench of 2 cells with the learned potential PET-MAD, 64 runs (163 atoms): 3,008 to 5,317 s each on 4 vCPUs (AMD EPYC, Intel Xeon).", "r²SCAN relaxation in our DFT code, 128 runs (163 atoms): 132 to 800 s each on 16 vCPUs (AMD EPYC, Intel Xeon).", "HSE06 single point in our DFT code, 4 runs (163 atoms): 485 to 1,202 s each on 16 vCPUs (AMD EPYC, Intel Xeon)."]}